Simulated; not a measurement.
{"formula": "K3(SeO4)F", "space_group": "I4/mcm", "property": "electric field gradients and quadrupole couplings", "method": {"name": "r²SCAN", "program": "dft", "known_error": "In our tests on 74 crystals, 83 quadrupole couplings of various elements lay typically 10% from the measured ones, and within 25% four times in five, though small ones can be far off."}, "notes": ["The gradients are for atoms at rest. Vzz is the tensor's principal value of largest size. A coupling is the size of eQVzz/h, for the isotope's tabulated quadrupole moment Q (Stone, IAEA, INDC(NDS)-0833, 2021). A site's number counts its element's sites in the structure's order.", "The remaining notes are on the crystal's structure and ground state.", "The gap in r²SCAN is typically 20 to 30% too narrow, by our tests."], "values": {"sites": {"K1": {"Vzz_1e21_V_per_m2": -0.72, "asymmetry": 0.0, "Vzz_axis": "along c (towards a neighbouring F)", "isotope": "39K", "quadrupole_coupling_size_MHz": 1.05, "highest_NQR_line_MHz": 0.524}, "K2": {"Vzz_1e21_V_per_m2": -2.35, "asymmetry": 0.32, "Vzz_axis": "at right angles to c", "isotope": "39K", "quadrupole_coupling_size_MHz": 3.43, "highest_NQR_line_MHz": 1.74}, "Se": {"Vzz_1e21_V_per_m2": -0.87, "asymmetry": 0.0}, "O": {"Vzz_1e21_V_per_m2": 16.7, "asymmetry": 0.07, "isotope": "17O", "quadrupole_coupling_size_MHz": 10.3, "highest_NQR_line_MHz": 3.09}, "F": {"Vzz_1e21_V_per_m2": 0.68, "asymmetry": 0.0}}}, "structure": {"cell": {"a": 7.282, "c": 11.429}, "sites": [["K", "4a", 0, 0, 0.25], ["K", "8h", 0.1875, 0.6875, 0], ["Se", "4b", 0, 0.5, 0.25], ["O", "16l", 0.1286, 0.6286, 0.3356], ["F", "4c", 0, 0, 0]], "relaxed_in": "r²SCAN", "starting_structure": "a calculated one from the Materials Project"}, "ground_state": {"method": "r²SCAN", "program": "dft", "energy_above_hull_meV_per_atom": 0, "magnetic_order": "none"}, "run_times": {"this_property": ["r²SCAN single point with electric field gradients (18 atoms, 5×5×5 k-mesh): 10 s on 4 vCPUs (AMD EPYC)."]}}